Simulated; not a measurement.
{"formula": "In3SeS3", "space_group": "I-43m", "property": "surface energy and work function", "of": {"face": "(1 0 0)", "termination": "In3SeS2, with S at 0.12 Å beneath it as cut"}, "method": {"name": "r²SCAN on a slab", "program": "dft", "known_error": "In our r²SCAN tests, work functions were 0.2 eV too low on average and up to 0.7 (37 faces of 16 crystals), and five elements' mean surface energies within 21% of measurement; compounds' are untested."}, "notes": ["The surface stress is rough: in our test on one face of a metal, it went from 0.8 to 1.9 N/m with the mesh and the thickness.", "The cut breaks 6.7 In–S (2.73 Å) and 3.4 In–Se (2.68 Å) bonds per nm², for the two new faces together.", "The slab is bare and stoichiometric. A learned potential (PET-OMat) chose its cut and starting positions, from which r²SCAN relaxed it. A reconstruction may have been missed, and no other thickness was tried."], "caution": "Some of these results are doubtful; see the notes after them.", "structure": {"cell": {"a": 10.923}, "sites": [["In", "24g", 0.1248, 0.1248, 0.3692], ["Se", "8c", 0.1239, 0.1239, 0.1239], ["S", "24g", 0.1255, 0.1255, 0.6147]], "relaxed_in": "r²SCAN", "starting_structure": "a calculated one from the Alexandria database", "slab": {"atoms": 56, "thickness_A": 10.9, "surface_cell": {"a": 10.92, "b": 10.92, "gamma": 90.0}}}, "values": {"surface_energy_J_per_m2": 0.23, "work_function_eV": null, "tensile_surface_stress_averaged_over_directions_N_per_m": 0.7, "outer_atoms_move_out_from_slab_middle_A": {"Se": 0.79, "In": {"least": -0.16, "greatest": 1.01}, "S": 0.02}}, "ground_state": {"method": "r²SCAN", "program": "dft", "energy_above_hull_meV_per_atom": 71, "magnetic_order": "none"}, "notes_on_the_results": {"notes": ["The crystal has next to no gap, but the slab has one of 1.15 eV, and its Fermi level is taken at the middle of that. So its levels are unreliable, and aren't given as values.", "Relaxing moves In atoms by up to 1.0 Å, so the values are of a face that has rearranged, and may no longer end as it was cut.", "The atoms of so soft a crystal can stay where the learned potential left them, with forces under the limit, so the outer atoms' moves are unsure.", "Another cut of this face gives 0.25 J/m².", "The remaining notes are on the crystal's structure and ground state.", "The ground state's Fermi level lies about 1.2 eV above a gap of about 0.7 eV, with 4 electrons between them for every 28 atoms."]}, "run_times": {"this_property": ["The learned potential PET-OMat, first guess at the structure, which DFT may not use (28 atoms): 13 s on 4 vCPUs (AMD EPYC).", "The learned potential PET-OMat, screening and relaxations of candidate slabs, 4 runs: from 79 s (at most 112 atoms, 1 face) to 3.5 min (at most 191 atoms, 2 faces) on 16 vCPUs, summing to 10 min.", "r²SCAN relaxation in a fixed cell, 5 runs (cell with vacuum): from 51 s (56 atoms, 16 k-points, 7 steps) to 4.0 min (84 atoms, 12 k-points, 9 steps) on 16 vCPUs (AMD EPYC), summing to 11 min.", "r²SCAN single point, 8 runs: from 32 s (56 atoms, 25 k-points, cell with vacuum) to 7.3 min (84 atoms, 24 k-points, cell with vacuum) on 16 vCPUs, summing to 20 min.", "r²SCAN single point with band energies, 2 runs (56 atoms, 25 k-points, bands at 8 k-points, cell with vacuum): 53 to 71 s each on 16 vCPUs (AMD EPYC).", "Together these used 12 vCPU-hours.", "These runs were for 5 cuts of its faces together."]}}